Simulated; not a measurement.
{"formula": "CdS", "space_group": "P6_3mc", "property": "the elastic constants, and the bulk, shear and Young's moduli", "method": {"name": "small strains, starting from the crystal as relaxed in BEEF-vdW", "program": "VASP 6.6.1", "run_in": "BEEF-vdW", "as_run": ["VASP strained the relaxed crystal, in BEEF-vdW."], "in_general": "The cell is strained slightly along each independent direction, its atoms are relaxed, and the elastic constants are read from the stresses, in the ground state's own method and magnetic order. The moduli are Hill's means for a dense polycrystal at 0 K. They say how a perfect crystal gives at first, and nothing of when it yields or breaks. Our DFT code, VASP or ABINIT gives the forces and stresses, and our own scripts fit the constants to them. Outside our DFT code they also relax the atoms, and they correct VASP's stress for its cutoff."}, "notes": ["VASP strained the relaxed crystal, in BEEF-vdW."], "structure": {"cell": {"a": 4.224, "c": 6.879}, "sites": [["Cd", "2b", "1/3", "2/3", 0], ["S", "2b", "1/3", "2/3", 0.3761]], "relaxed_in": "BEEF-vdW", "starting_structure": "a measured one from the Crystallography Open Database"}, "values": {"bulk_modulus_in_GPa": 50, "shear_modulus_in_GPa": 16, "Young's_modulus_in_GPa": 44}, "notes_on_the_results": {"notes": ["Elastic constants in GPa (atoms relaxed under strains of about 1%, x along a and y in the plane of a and b): C₁₁ = 72.7, C₁₂ = 41.5, C₁₃ = 34.8, C₃₃ = 82.0, C₄₄ = 14.0.", "A polycrystal, by Hill's mean: bulk modulus 49.9 GPa, shear modulus 16.2 GPa, Young's modulus 43.8 GPa, Poisson's ratio 0.35."]}, "run_times": {"this_calculation": ["The learned potential PET-OMat, finite-difference Hessian to precondition DFT's relaxation, 5 runs (4 atoms): 9 to 10 s each on 4 vCPUs (AMD EPYC), summing to 47 s.", "VASP, BEEF-vdW relaxation in a fixed cell for the elastic constants, 5 runs (4 atoms, 245 k-points): from 35 s (2 steps) to 94 s (3 steps) on 16 vCPUs (AMD EPYC), summing to 5.7 min.", "Together these used 94 vCPU-minutes."]}}